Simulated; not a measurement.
{"formula": "LiZnNbO4", "space_group": "P4_322", "property": "relaxed structure and ground state", "method": {"name": "BLYP", "program": "dft", "in_general": "The crystal is relaxed with density functional theory in a plane-wave PAW code, using BLYP, a GGA functional, with spin. DFT starts from a learned potential's guess (PET-MAD or PET-OMat) where that lies near the starting structure, and from the starting structure too where the guess goes far. A few collinear magnetic orders are tried wherever a moment survives, and the relaxation keeps the starting symmetry unless such an order lowers it. All this is at 0 K, for perfectly ordered crystals, without zero-point energy, spin–orbit coupling, a Hubbard U or long-range dispersion forces."}, "structure": {"cell": {"a": 6.196, "c": 8.555}, "sites": [["Li", "4a", 0, 0.2116, 0], ["Zn", "4c", 0.2585, 0.2585, 0.625], ["Nb", "4b", 0.5, 0.2148, 0], ["O", "8d", 0.0196, 0.2649, 0.254], ["O", "8d", 0.2675, 0.4844, 0.0187]], "relaxed_in": "BLYP", "starting_structure": "a measured one from the Crystallography Open Database", "before_relaxation": {"space_group": "P4_322", "cell": {"a": 6.08, "c": 8.399}, "sites": [["Li", "4a", 0, 0.2254, 0], ["Zn", "4c", 0.2619, 0.2619, 0.625], ["Nb", "4b", 0.5, 0.2156, 0], ["O", "8d", 0.0186, 0.2637, 0.2549], ["O", "8d", 0.2679, 0.4794, 0.0172]]}}, "values": {"volume_Å3_per_atom": 11.73, "density_g_per_cm3": 4.64, "formation_energy_eV_per_atom": -2.388, "band_gap_eV": 2.87, "least_direct_gap_eV": 2.94, "magnetic_order": "none"}, "measured": ["Measured at an unlisted temperature: a = 6.080 Å and c = 8.399 Å (Marin et al., Journal of Solid State Chemistry 113, 413, 1994; COD 1544336). The relaxed volume is 5.8% larger. In the measured cell, the relaxed fractional coordinates put every atom within 0.09 Å of its measured place."], "notes_on_the_results": {"notes": ["Relaxed LiZnNbO₄: space group P4_322, 28 atoms in the primitive cell, 11.73 Å³ per atom, 4.64 g/cm³", "Neighbours: Li has 6 O (2 at 2.03, 2 at 2.20 and 2 at 2.37 Å) [LiO₆ octahedron, uneven bonds, angles 78 to 108°]. Zn has 4 O at 2.01 Å [ZnO₄ tetrahedron]. Nb has 6 O (2 at 1.89, 2 at 2.01 and 2 at 2.21 Å) [NbO₆ octahedron, uneven bonds, angles 77 to 101°]. O1 has 1 Nb at 1.89 Å, 1 Zn at 2.01 Å and 2 Li at 2.03 and 2.20 Å. O2 has 2 Nb at 2.01 and 2.21 Å, 1 Zn at 2.01 Å and 1 Li at 2.37 Å. The shortest Li–Li distance is 2.83 Å, Li–Nb 3.09 Å, Nb–Nb 3.29 Å, Zn–Nb 3.46 Å, Li–Zn 3.49 Å and Zn–Zn 3.68 Å.", "Formation energy: −2.388 eV per atom, from bcc Li (space group Im-3m), hcp Zn (space group P6_3/mmc), bcc Nb (space group Im-3m) and O₂ molecules.", "Magnetism: no moments survive from a start with parallel spins.", "Band gap (BLYP): 2.87 eV, indirect, from M to Γ. The least direct gap is 2.94 eV, at Γ."]}, "run_times": {"this_calculation": ["The learned potential PET-MAD, first guess at the structure, which DFT may not use (28 atoms): 12 s on 4 vCPUs (Intel Xeon).", "BLYP single point, 2 runs (28 atoms): 14 s (36 k-points, spin-polarised) and 15 s (108 k-points) on 4 vCPUs (AMD EPYC).", "BLYP relaxation (28 atoms, 36 k-points, 9 steps): 20 s on 4 vCPUs (AMD EPYC).", "BLYP single point with band energies (28 atoms, 36 k-points, bands at 42 k-points): 12 s on 16 vCPUs (Intel Xeon).", "BLYP single point with band energies, 2 runs (28 atoms, 36 k-points): 17 s (bands at 7 k-points) and 20 s (bands at 13 k-points) on 4 vCPUs.", "Together these used 9.7 vCPU-minutes."]}}